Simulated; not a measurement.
{"material": "amorphous Si₀.₇P₀.₃O₂.₁₅ on GaN", "family": "amorphous insulators on GaN and silicon carbide", "design": {"channel": "GaN", "host": "Si", "guest": "P", "share": 0.3, "nitrogen": 0}, "what": "one cell of amorphous Si₀.₇P₀.₃O₂.₁₅", "formula": "O73P10Si24", "method": "Quenched from the melt with the learned potential PET-MAD, which also gave the vibrations, and relaxed with its cell in r²SCAN (our DFT code). The gap with vibrations is from one snapshot, so its difference from the gap at rest is noisy. A gap is at Γ. It passes over one filled level for every 20 anions, and up to as many empty ones that are spread over fewer than ten atoms. The optical permittivity is from r²SCAN in VASP.", "check_against_measurements": {"summary": "Barriers for holes were compared with 18 photoemission values from three groups, mostly of simple oxides on GaN. A change of insulator within one group's values was 0.63 eV off, against 1.03 eV for predicting no change, but among the metal oxides alone it was hardly better than predicting no change. Barriers for electrons failed the same check (1.6 eV off, no better than no change), and oxynitrides, the interface's own dipole and the other properties are unchecked.", "properties": {"barrier for holes": {"bar": "missed, with an error in a change of 0.63 eV, where 0.5 was allowed and predicting no change gives 1.03", "least_change_taken_as_resolved": "0.65 eV"}}, "failed": {"barrier for electrons": "an error in a change of 1.63 eV, against a bar of 0.50 and 1.60 for predicting no change"}}, "known_limit": "Against 12 measured cases on GaN and SiC, ten of this method's conduction edges were within about 0.8 eV, as often high as low. MgO's was about 3 eV too low, and that of an oxide of Al and Ti 1.5 eV too high. So a change in the barrier for electrons between insulators was no better than predicting none.", "caveats": ["By our own rule, a cell is partly crystallised if its cations' strongest Bragg peak is over half a perfect crystal's. Glassy ones have 0.15 to 0.4 of it, and some lie between.", "The hybrid's gaps of these glasses can miss those of real films by about 2 eV either way. Silica's is 9.9 eV against a measured 8.9 (Afanas'ev and Stesmans, 2000), and MgO's barriers on GaN are 2.3 eV for holes and 0.1 for electrons, against a measured 1.2 and 2.8 (Supardan and colleagues, 2019)."], "quench_ps": 13.8, "partly_crystallised": false, "density_g_cm3": 2.253, "optical_permittivity_zz": 2.146, "gap_ev": {"r2scan": 5.576, "hse06": 6.711, "dielectric_dependent_pbe0": 9.725, "dielectric_dependent_pbe0_with_vibrations": 9.609}, "cations": {"P": {"anions_around": 4.0, "median_bond_angstrom": 1.567}, "Si": {"anions_around": 3.958, "median_bond_angstrom": 1.615}}, "largest_force_left_ev_angstrom": 0.025, "structure_from_learned_potential": {"lattice_angstrom": [[11.683, 0.0, 0.0], [0.0, 11.683, 0.0], [0.0, 0.0, 11.683]], "sites_fractional": [["O", 0.132, 0.7975, 0.9792], ["O", 0.6547, 0.8479, 0.84], ["O", 0.7279, 0.7741, 0.0351], ["O", 0.2994, 0.9829, 0.6913], ["O", 0.8255, 0.6683, 0.2198], ["O", 0.4206, 0.8058, 0.272], ["O", 0.8027, 0.8961, 0.2563], ["O", 0.7084, 0.4701, 0.668], ["Si", 0.2663, 0.6297, 0.6302], ["O", 0.2471, 0.1222, 0.0943], ["Si", 0.4582, 0.6911, 0.0236], ["O", 0.1029, 0.4062, 0.3328], ["O", 0.6504, 0.9778, 0.9966], ["Si", 0.9331, 0.1838, 0.9054], ["Si", 0.1941, 0.0381, 0.7608], ["O", 0.8947, 0.475, 0.3033], ["P", 0.2518, 0.8346, 0.0324], ["O", 0.9458, 0.9036, 0.9312], ["O", 0.5432, 0.4521, 0.5276], ["O", 0.353, 0.5771, 0.54], ["P", 0.5947, 0.4226, 0.6493], ["Si", 0.5107, 0.7009, 0.2733], ["Si", 0.7552, 0.0083, 0.3212], ["O", 0.8482, 0.489, 0.0842], ["O", 0.1224, 0.3933, 0.8248], ["O", 0.0479, 0.1422, 0.9725], ["Si", 0.3088, 0.8849, 0.2755], ["O", 0.6621, 0.1862, 0.0361], ["O", 0.5026, 0.6449, 0.1454], ["O", 0.9741, 0.3262, 0.173], ["P", 0.1625, 0.7659, 0.4483], ["O", 0.2607, 0.5118, 0.9462], ["O", 0.9617, 0.5308, 0.7429], ["O", 0.8716, 0.9252, 0.5648], ["Si", 0.7347, 0.9563, 0.5665], ["O", 0.497, 0.4671, 0.7345], ["P", 0.6471, 0.8464, 0.974], ["O", 0.2363, 0.1223, 0.8622], ["O", 0.021, 0.7354, 0.8142], ["P", 0.9638, 0.1593, 0.41], ["O", 0.3038, 0.9298, 0.9707], ["O", 0.3208, 0.2531, 0.261], ["O", 0.652, 0.2908, 0.2176], ["Si", 0.9442, 0.3954, 0.0544], ["Si", 0.9275, 0.6649, 0.7341], ["P", 0.9875, 0.3777, 0.2984], ["P", 0.046, 0.8477, 0.884], ["O", 0.2266, 0.8547, 0.1634], ["O", 0.4472, 0.902, 0.5249], ["O", 0.8273, 0.0984, 0.9194], ["Si", 0.0727, 0.4542, 0.7088], ["O", 0.0769, 0.1248, 0.3712], ["Si", 0.4716, 0.5992, 0.7805], ["Si", 0.1843, 0.169, 0.9816], ["O", 0.7058, 0.0779, 0.6284], ["O", 0.4781, 0.4012, 0.2371], ["O", 0.8335, 0.754, 0.4226], ["O", 0.6797, 0.8446, 0.6268], ["O", 0.5865, 0.4221, 0.0505], ["O", 0.9015, 0.3081, 0.9589], ["O", 0.5928, 0.2874, 0.6578], ["O", 0.1652, 0.54, 0.6554], ["Si", 0.6919, 0.0976, 0.9376], ["P", 0.5987, 0.4056, 0.1729], ["O", 0.06, 0.463, 0.0145], ["O", 0.9481, 0.7076, 0.6056], ["O", 0.1516, 0.6593, 0.3844], ["O", 0.5699, 0.6769, 0.7212], ["O", 0.4837, 0.6086, 0.9173], ["O", 0.6767, 0.4963, 0.2366], ["P", 0.1704, 0.4268, 0.9459], ["Si", 0.0208, 0.2071, 0.6534], ["O", 0.3462, 0.6484, 0.7424], ["O", 0.0495, 0.8382, 0.4643], ["O", 0.9451, 0.1636, 0.5434], ["O", 0.4815, 0.6019, 0.3647], ["O", 0.205, 0.3072, 0.9947], ["O", 0.3621, 0.4063, 0.4046], ["O", 0.7964, 0.6934, 0.7649], ["Si", 0.6098, 0.1689, 0.1615], ["O", 0.6221, 0.1328, 0.8244], ["O", 0.0501, 0.3417, 0.6305], ["Si", 0.6046, 0.1517, 0.6893], ["O", 0.1195, 0.9261, 0.8022], ["Si", 0.6785, 0.7593, 0.7353], ["O", 0.3217, 0.721, 0.0318], ["O", 0.4814, 0.099, 0.6541], ["O", 0.67, 0.0728, 0.2372], ["O", 0.947, 0.1988, 0.769], ["O", 0.69, 0.9692, 0.4365], ["Si", 0.9231, 0.8058, 0.5133], ["Si", 0.8097, 0.5342, 0.2088], ["Si", 0.4375, 0.5126, 0.4579], ["Si", 0.7721, 0.7676, 0.2983], ["O", 0.4972, 0.2336, 0.3845], ["P", 0.4192, 0.3139, 0.3281], ["O", 0.126, 0.1181, 0.6695], ["O", 0.3378, 0.0193, 0.2709], ["O", 0.2118, 0.7481, 0.5752], ["O", 0.6355, 0.7497, 0.3043], ["O", 0.8614, 0.0891, 0.3617], ["O", 0.9238, 0.285, 0.3751], ["Si", 0.4114, 0.9887, 0.6144], ["O", 0.5185, 0.8157, 0.9988], ["Si", 0.3445, 0.1316, 0.1914], ["O", 0.2391, 0.861, 0.3931], ["O", 0.4745, 0.1461, 0.145]]}, "structure_after_r2scan": {"lattice_angstrom": [[11.498, -0.047, -0.685], [-0.047, 11.722, 0.236], [-0.685, 0.236, 11.813]], "sites_fractional": [["O", 0.1295, 0.8504, 0.9904], ["O", 0.6436, 0.836, 0.8325], ["O", 0.7453, 0.7439, 0.0176], ["O", 0.2892, 0.0449, 0.7005], ["O", 0.8321, 0.6637, 0.2289], ["O", 0.433, 0.7974, 0.3055], ["O", 0.7945, 0.8873, 0.2591], ["O", 0.729, 0.4367, 0.7094], ["Si", 0.2669, 0.6085, 0.6108], ["O", 0.2194, 0.1269, 0.1128], ["Si", 0.4559, 0.6981, 0.0145], ["O", 0.12, 0.3789, 0.3463], ["O", 0.6923, 0.9562, 0.9902], ["Si", 0.9117, 0.2143, 0.8976], ["Si", 0.1811, 0.0671, 0.7701], ["O", 0.9167, 0.468, 0.2934], ["P", 0.2634, 0.8529, 0.0398], ["O", 0.9387, 0.9348, 0.888], ["O", 0.5575, 0.4642, 0.5554], ["O", 0.3401, 0.5528, 0.5199], ["P", 0.6068, 0.4096, 0.6756], ["Si", 0.5088, 0.6886, 0.2779], ["Si", 0.742, 0.9979, 0.3124], ["O", 0.8602, 0.5084, 0.0759], ["O", 0.1357, 0.4049, 0.8266], ["O", 0.0364, 0.1715, 0.9605], ["Si", 0.3184, 0.8747, 0.2852], ["O", 0.6071, 0.1555, 0.0031], ["O", 0.4794, 0.6512, 0.1463], ["O", 0.9926, 0.3382, 0.1583], ["P", 0.1532, 0.7706, 0.4378], ["O", 0.2775, 0.5211, 0.9614], ["O", 0.9728, 0.5493, 0.7528], ["O", 0.8694, 0.9303, 0.5588], ["Si", 0.7286, 0.9556, 0.5548], ["O", 0.5164, 0.4527, 0.7568], ["P", 0.6626, 0.8293, 0.9657], ["O", 0.2285, 0.1344, 0.8826], ["O", 0.0293, 0.7497, 0.8348], ["P", 0.9504, 0.1546, 0.4162], ["O", 0.3277, 0.957, 0.0152], ["O", 0.3386, 0.2373, 0.2785], ["O", 0.654, 0.2756, 0.1817], ["Si", 0.9529, 0.4175, 0.0423], ["Si", 0.9376, 0.6819, 0.7428], ["P", 0.0028, 0.3662, 0.2894], ["P", 0.0459, 0.8742, 0.8757], ["O", 0.2452, 0.8304, 0.168], ["O", 0.4225, 0.8583, 0.6603], ["O", 0.8137, 0.1339, 0.9418], ["Si", 0.0673, 0.4649, 0.7101], ["O", 0.0671, 0.1077, 0.4212], ["Si", 0.4848, 0.588, 0.7824], ["Si", 0.1751, 0.1851, 0.9903], ["O", 0.7045, 0.0782, 0.6079], ["O", 0.4927, 0.3891, 0.2379], ["O", 0.8417, 0.7478, 0.4319], ["O", 0.6732, 0.8476, 0.6192], ["O", 0.5544, 0.4253, 0.0405], ["O", 0.8959, 0.3423, 0.9404], ["O", 0.5849, 0.2762, 0.6634], ["O", 0.156, 0.5317, 0.6366], ["Si", 0.6848, 0.0831, 0.9294], ["P", 0.5962, 0.396, 0.1583], ["O", 0.0711, 0.4793, 0.0049], ["O", 0.9701, 0.7306, 0.6225], ["O", 0.1164, 0.6782, 0.3629], ["O", 0.5797, 0.6591, 0.7161], ["O", 0.4898, 0.6205, 0.9143], ["O", 0.691, 0.4801, 0.2167], ["P", 0.1825, 0.4389, 0.9513], ["Si", 0.9786, 0.2264, 0.6561], ["O", 0.3533, 0.6169, 0.7267], ["O", 0.0528, 0.8519, 0.4658], ["O", 0.9108, 0.1875, 0.534], ["O", 0.4865, 0.5851, 0.3666], ["O", 0.2136, 0.3186, 0.008], ["O", 0.3961, 0.3824, 0.4102], ["O", 0.8042, 0.7059, 0.7582], ["Si", 0.5912, 0.1569, 0.1349], ["O", 0.6225, 0.0911, 0.8007], ["O", 0.0126, 0.3593, 0.6389], ["Si", 0.603, 0.1376, 0.6696], ["O", 0.1276, 0.9389, 0.7963], ["Si", 0.6749, 0.7601, 0.7284], ["O", 0.3191, 0.7439, 0.9975], ["O", 0.4787, 0.0853, 0.6155], ["O", 0.6566, 0.0574, 0.2125], ["O", 0.8992, 0.2131, 0.7599], ["O", 0.6754, 0.9606, 0.4214], ["Si", 0.9316, 0.8171, 0.5181], ["Si", 0.8217, 0.5332, 0.1996], ["Si", 0.4456, 0.5011, 0.4641], ["Si", 0.7777, 0.7562, 0.3029], ["O", 0.5445, 0.2247, 0.385], ["P", 0.4506, 0.2996, 0.3331], ["O", 0.0895, 0.1442, 0.6891], ["O", 0.3479, 0.0084, 0.275], ["O", 0.2173, 0.7324, 0.5583], ["O", 0.642, 0.7267, 0.3033], ["O", 0.8483, 0.0815, 0.3594], ["O", 0.9253, 0.2677, 0.3391], ["Si", 0.3982, 0.9849, 0.659], ["O", 0.5362, 0.8147, 0.0036], ["Si", 0.3385, 0.1254, 0.1987], ["O", 0.2408, 0.8594, 0.3906], ["O", 0.4531, 0.1497, 0.1366]]}, "run_times": ["r²SCAN and HSE06 on the channel's crystal in our DFT code (4 atoms): 11 s on 16 vCPUs (Intel Xeon).", "melt, quench and vibrations of the glass with PET-MAD, 6 runs (107 atoms): 1,689 to 2,292 s each on 4 vCPUs (AMD EPYC).", "r²SCAN relaxation of the glass in our DFT code, 6 runs (107 atoms): 137 to 376 s each on 16 vCPUs (AMD EPYC).", "levels of the glass in our DFT code, once with HSE06 and twice with dielectric-dependent PBE0, 6 runs (107 atoms): 205 to 397 s each on 16 vCPUs (AMD EPYC, Intel Xeon).", "melt and quench of the insulator on the channel with PET-MAD, 10 runs (303 atoms): 661 to 2,036 s each on 16 vCPUs (AMD EPYC, Intel Xeon).", "r²SCAN relaxation of the stack in our DFT code, 10 runs (393 atoms): 378 to 1,848 s each on 16 vCPUs (AMD EPYC, Intel Xeon)."]}